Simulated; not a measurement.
{"formula": "ZrAs2O7", "space_group": "P2_1/c", "property": "electric field gradients and quadrupole couplings", "method": {"name": "r²SCAN", "program": "dft", "known_error": "In our tests on 74 crystals, 83 quadrupole couplings of various elements lay typically 10% from the measured ones, and within 25% four times in five, though small ones can be far off."}, "notes": ["The gradients are for atoms at rest. Vzz is the tensor's principal value of largest size. A coupling is the size of eQVzz/h, for the isotope's tabulated quadrupole moment Q (Stone, IAEA, INDC(NDS)-0833, 2021). A site's number counts its element's sites in the structure's order.", "The remaining notes are on the crystal's structure and ground state.", "The gap in r²SCAN is typically 20 to 30% too narrow, by our tests."], "values": {"sites": {"Zr": {"Vzz_1e21_V_per_m2": 1.44, "asymmetry": 0.71, "isotope": "91Zr", "quadrupole_coupling_size_MHz": 6.12, "highest_NQR_line_MHz": 1.7}, "As1": {"Vzz_1e21_V_per_m2": 9.38, "asymmetry": 0.09, "Vzz_axis": "towards a neighbouring O", "isotope": "75As", "quadrupole_coupling_size_MHz": 70.5, "highest_NQR_line_MHz": 35.3}, "As2": {"Vzz_1e21_V_per_m2": 9.42, "asymmetry": 0.23, "Vzz_axis": "towards a neighbouring O", "isotope": "75As", "quadrupole_coupling_size_MHz": 70.8, "highest_NQR_line_MHz": 35.7}, "O1": {"Vzz_1e21_V_per_m2": 13.5, "asymmetry": 0.03, "isotope": "17O", "quadrupole_coupling_size_MHz": 8.35, "highest_NQR_line_MHz": 2.5}, "O2": {"Vzz_1e21_V_per_m2": 13.5, "asymmetry": 0.06, "isotope": "17O", "quadrupole_coupling_size_MHz": 8.36, "highest_NQR_line_MHz": 2.51}, "O3": {"Vzz_1e21_V_per_m2": 13.4, "asymmetry": 0.05, "isotope": "17O", "quadrupole_coupling_size_MHz": 8.29, "highest_NQR_line_MHz": 2.49}, "O4": {"Vzz_1e21_V_per_m2": 13.4, "asymmetry": 0.14, "isotope": "17O", "quadrupole_coupling_size_MHz": 8.3, "highest_NQR_line_MHz": 2.48}, "O5": {"Vzz_1e21_V_per_m2": 14.7, "asymmetry": 0.71, "isotope": "17O", "quadrupole_coupling_size_MHz": 9.11, "highest_NQR_line_MHz": 2.53}, "O6": {"Vzz_1e21_V_per_m2": 13.5, "asymmetry": 0.05, "isotope": "17O", "quadrupole_coupling_size_MHz": 8.33, "highest_NQR_line_MHz": 2.5}, "O7": {"Vzz_1e21_V_per_m2": 13.4, "asymmetry": 0.07, "isotope": "17O", "quadrupole_coupling_size_MHz": 8.3, "highest_NQR_line_MHz": 2.49}}}, "structure": {"cell": {"a": 5.478, "b": 13.306, "c": 10.293, "beta": 121.62}, "sites": [["Zr", "4e", 0.1288, 0.1532, 0.3447], ["As", "4e", 0.2869, 0.6857, 0.5661], ["As", "4e", 0.393, 0.021, 0.6892], ["O", "4e", 0.0309, 0.6757, 0.3838], ["O", "4e", 0.1398, 0.5275, 0.2132], ["O", "4e", 0.1806, 0.7462, 0.163], ["O", "4e", 0.2767, 0.1206, 0.5742], ["O", "4e", 0.3316, 0.562, 0.632], ["O", "4e", 0.4, 0.2226, 0.9071], ["O", "4e", 0.4559, 0.0657, 0.3624]], "relaxed_in": "r²SCAN", "starting_structure": "a guess, made by putting other elements into another crystal's structure, and relaxing or resizing it with learned potentials"}, "ground_state": {"method": "r²SCAN", "program": "dft", "energy_above_hull_meV_per_atom": 0, "magnetic_order": "none"}, "notes_on_the_results": {"notes": ["By Löwdin's projections, As1's p orbital along the axis of Vzz holds 0.64 electrons, and the two across it 0.64 each on average; As2's p orbital along the axis of Vzz holds 0.65 electrons, and the two across it 0.64 each on average. These counts move charge from anions to cations, so they compare only between sites with like neighbours, and to about 0.03 electron. In our tests an imbalance of under 0.2 electron followed the gradient poorly."]}, "run_times": {"this_property": ["r²SCAN single point with electric field gradients (40 atoms, 60 k-points): 22 s on 16 vCPUs (AMD EPYC).", "r²SCAN single point (40 atoms, 60 k-points): 23 s on 16 vCPUs (AMD EPYC).", "Together these used 12 vCPU-minutes."]}}